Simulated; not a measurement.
{"formula": "ZrRhSb", "space_group": "F-43m", "property": "point defect", "of": {"defect": "C on Sb's site"}, "method": {"name": "r²SCAN supercell at one k-point, searched from several starting structures in PBEsol, corrected for its size, and set against HSE06's band edges", "program": "VASP 6.6.1, with our DFT code for the band edges and the permittivity, and pydefect 0.10.1 for the correction", "known_error": "Twenty-four acceptors' levels were 0.26 eV from measured ones on average, and mostly too deep; formation energies were 0.5 eV off for Schottky and Frenkel pairs, nearly all in halides, and a like calculation of neutral oxygen vacancies was 0.8 eV off."}, "notes": ["This method has missed carriers that trap themselves on low-spin Co in its oxides, so it may miss one on Rh here, and a level near a band edge may in truth be deeper.", "The remaining notes are on the crystal's structure and ground state.", "The gap in r²SCAN is typically 20 to 30% too narrow, by our tests."], "caution": "Some of these results are doubtful; see the notes after them.", "structure": {"cell": {"a": 6.296}, "sites": [["Zr", "4a", 0, 0, 0], ["Rh", "4c", 0.25, 0.25, 0.25], ["Sb", "4b", 0.5, 0.5, 0.5]], "relaxed_in": "r²SCAN", "starting_structure": "a calculated one from the Materials Project"}, "values": {"host_band_gap_eV": 1.54, "stable_charges": [3, 1, 0, -1], "further_charges_may_be_stable": true, "transition_levels": [{"charges": "+3/+1", "above_valence_band_eV": null, "below_conduction_band_eV": null}, {"charges": "+1/0", "above_valence_band_eV": null, "below_conduction_band_eV": null}, {"charges": "0/-1", "above_valence_band_eV": 0.28, "below_conduction_band_eV": 1.26}], "formation_energy_with_fermi_level_at_valence_band_top_eV": {"+3": null, "+2": 5.0, "+1": null, "0": 5.31, "-1": 5.59}, "formation_energy_with_fermi_level_in_mid_gap_eV": 4.82, "growth_for_these_energies": {"favours_the_defect": "most", "chemical_potentials_from_elements_at_0_K_eV": {"C": 0.0, "Sb": -0.98}, "in_equilibrium_with": ["elemental C", "solid Zr₂Rh₅Sb (structure by analogy)", "solid ZrC from the Materials Project"]}, "unpaired_electrons": {"+3": 0, "+1": 0, "0": 1, "-1": 0}, "capture_of_a_carrier": {"charge_before": 0, "captures": "electron", "zero_phonon_line_eV": 1.26, "relaxation_energy_eV": 0.36, "mean_phonon_energy_meV": 19, "huang_rhys_factor": 18.8, "classical_barrier_to_nonradiative_capture_eV": 0.57, "emission_peak_if_radiative_eV": 0.9, "emission_width_at_300_K_eV": 0.33}}, "ground_state": {"method": "r²SCAN", "program": "our DFT code", "energy_above_hull_meV_per_atom": 0, "magnetic_order": "none"}, "notes_on_the_results": {"notes": ["Charges from +3 to −1 were calculated, in a supercell of 48 atoms whose images lie 10.9 Å apart. There, at one mean-value k-point, away from Γ, VASP relaxed 16 defect structures with PBEsol, and then, with r²SCAN, the best at each charge that the defect held. A relaxation stops, often at its first step in the second functional, once it is predicted to gain under 4 meV more in the first or 8 meV in the second, and that gain is counted. One that runs out of steps may have up to 50 meV left. The size correction (after Kumagai and Oba) uses a static permittivity of 22.", "Aligned by the mean electrostatic potential, HSE06's valence-band top lies 0.20 eV below r²SCAN's, and its conduction-band bottom 0.01 eV above r²SCAN's, whose gap is 1.32 eV with the supercell's settings. These values leave out spin–orbit coupling, which narrows the ground state's gap by 0.05 eV. Unless it is said below, a deep level stays put while those edges move, so its depth changes by that edge's shift.", "At a charge of −1, it has 4 Rh at 2.63 to 2.68 Å and 6 Zr at 2.99 to 3.04 Å, where Sb had 4 Rh at 2.73 Å and 6 Zr at 3.15 Å. At a charge of 0, with one unpaired electron and 81% of the atoms' spin on one C, four Zr and two Rh, it has 3 Rh at 2.39 to 2.45 Å and 3 Zr at 2.70 Å, where Sb had 4 Rh at 2.73 Å and 6 Zr at 3.15 Å (of which 3 Zr are now 3.53 to 3.55 Å away and 1 Rh is now 3.53 Å away), and lies 0.7 Å off the site. At a charge of +1, it has 3 Rh at 2.31 to 2.37 Å and 3 Zr at 2.67 to 2.70 Å, where Sb had 4 Rh at 2.73 Å and 6 Zr at 3.15 Å (of which 3 Zr are now 3.63 to 3.69 Å away and 1 Rh is now 3.63 Å away), and lies 0.8 Å off the site. At a charge of +3, it has 2 Rh at 1.92 Å and 5 Zr at 2.43 to 3.33 Å, where Sb had 4 Rh at 2.73 Å and 6 Zr at 3.15 Å (of which 1 Zr is now 4.02 Å away and 2 Rh are now 3.41 Å away), and lies 0.9 Å off the site.", "At a charge of 0 the defect can capture an electron from the conduction-band bottom, which frees 1.26 eV. The atoms then move, by 4.0 amu^½ Å in mass-weighted distance, and give 0.36 eV to phonons, so the emission peaks at 0.90 eV. Of that relaxation, 0.04 eV is the correction for the cell's size, mostly for the ions' polarisation beyond it. The motion and its forces are only those within the cell. By the forces that set off that motion, the phonons' mean energy is 19 meV, and so the Huang–Rhys factor is 19. That makes the band 0.19 eV wide at half its height in the cold, and 0.33 eV at 300 K. The two states' parabolas cross 0.57 eV up, which is the classical barrier to capture without light. Any error in HSE06's gap passes into these energies. Stiff modes rule the phonons' mean energy, so the Huang–Rhys factor is a lower bound. In our tests in GaN, this method's emission peaks were 0.15 to 0.9 eV too low.", "These numbers aren't settled, and are only for information. With the Fermi level at the valence-band top, the formation energy came out at 4.87 eV at a charge of +3 and 5.08 eV at +1. Counted from the valence-band top, the runs put the level (+3/+1) at 0.10 eV and the level (+1/0) at 0.24 eV.", "The energy at a charge of +3 and +1 and the levels beside it aren't settled, since they turn on whether one of its orbitals shifts with a band edge from r²SCAN to HSE06. Only the nearest neighbours are listed, so longer bonds may be left out."]}, "run_times": {"this_property": ["Our DFT code, r²SCAN single point (3 atoms, 5×5×5 k-mesh): 5 s on 4 vCPUs (Intel Xeon).", "Our DFT code, HSE06 single point with band energies (3 atoms, 6×6×6 k-mesh, bands at 3 k-points): 20 s on 16 vCPUs (Intel Xeon).", "Our DFT code, r²SCAN single point with band energies (3 atoms, 7×7×7 k-mesh, bands at 4 k-points): 7 s on 4 vCPUs (Intel Xeon).", "Our DFT code, r²SCAN DFPT Γ-point phonons, permittivity and Born charges with their ground state (3 atoms, 6×6×6 k-mesh, further k-points of its own for the field's response): 19 s on 4 vCPUs (AMD EPYC).", "pydefect, finite-size charge corrections, 19 runs: 2 to 3 s each on 4 vCPUs (AMD EPYC), summing to 44 s.", "Its runs, timed or not, include those on the perfect crystal, and any on an element, but not those behind its hull of competing phases."]}}